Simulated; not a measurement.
{"formula": "HoSnGe", "space_group": "Cmcm", "property": "Bader charges", "method": {"name": "r²SCAN, with Bader's analysis of the density", "program": "our DFT code", "known_error": "In our tests on ten compounds of lanthanides with 4f in the core, our DFT code's charge on the lanthanide was 0.03 to 0.08 e higher than VASP's, and no other element's differed by more."}, "notes": ["A Bader charge is not an oxidation state: in a salt it's usually smaller, and in an alloy it also counts how the atoms share the space.", "Our own script averages the atoms' charges, and gives any maximum of the density on a bond between two like atoms of a non-metal or metalloid to those atoms.", "Electrons between the atoms, as in an electride, count as an atom's unless the density has a maximum there.", "The values leave out spin–orbit coupling.", "The remaining notes are on the crystal's structure and ground state.", "Ho is calculated as trivalent, with its 4f electrons held in the core, so their moment and levels are left out. Its PAW file is pslibrary's, regenerated with an added f projector that was set by agreement with VASP.", "The ground state's values with spin–orbit coupling are our DFT code's without it, plus the changes that VASP finds in r²SCAN, since our DFT code can't add it with our PAW files that hold 4f electrons in the core."], "values": {"mean_charges_e": {"Ho": 1.51, "Sn": -0.5, "Ge": -1.01}, "mean_basin_volumes_Å3": {"Ho": 17.3, "Sn": 27.5, "Ge": 25.2}}, "structure": {"cell": {"a": 4.231, "b": 16.469, "c": 4.017}, "sites": [["Ho", "4c", 0, 0.0954, 0.25], ["Sn", "4c", 0, 0.7441, 0.25], ["Ge", "4c", 0, 0.449, 0.25]], "relaxed_in": "r²SCAN", "starting_structure": "a calculated one from the Materials Project"}, "ground_state": {"method": "r²SCAN", "program": "our DFT code", "energy_above_hull_meV_per_atom": 0, "magnetic_order_without_4f_moments": "none"}, "run_times": {"this_property": ["Our DFT code, r²SCAN single point with Bader charges (6 atoms, 576 k-points): 13 s on 4 vCPUs (AMD EPYC)."]}}